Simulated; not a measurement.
{"formula": "La3MgZn2", "space_group": "P4/mmm", "property": "Bader charges", "method": {"name": "r²SCAN, with Bader's analysis of the density", "program": "our DFT code", "known_error": "In our tests on over 100 crystals, our DFT code's and VASP's mean charges of an element differed by 0.01 e in the median, and by about 0.3 e at most, in perchlorates, where our DFT code's match a calculation with all the electrons."}, "notes": ["Sites are numbered by element in the order of the structure's list, and are given only where an element's atoms differ by 0.05 e or more.", "A Bader charge is not an oxidation state: in a salt it's usually smaller, and in an alloy it also counts how the atoms share the space.", "Our own script averages the atoms' charges, and gives any maximum of the density on a bond between two like atoms of a non-metal or metalloid to those atoms.", "Electrons between the atoms, as in an electride, count as an atom's unless the density has a maximum there."], "values": {"mean_charges_e": {"La": 0.96, "Mg": -0.46, "Zn": -1.21}, "charges_of_unlike_sites_e": {"La1": 1.11, "La2": 0.89}, "mean_basin_volumes_Å3": {"La": 27.9, "Mg": 29.0, "Zn": 27.9}}, "structure": {"cell": {"a": 3.805, "c": 11.623}, "sites": [["La", "1a", 0, 0, 0], ["La", "2g", 0, 0, 0.3106], ["Mg", "1d", 0.5, 0.5, 0.5], ["Zn", "2h", 0.5, 0.5, 0.1612]], "relaxed_in": "r²SCAN", "starting_structure": "a calculated one from the Alexandria database"}, "ground_state": {"method": "r²SCAN", "program": "our DFT code", "energy_above_hull_meV_per_atom": 1, "magnetic_order": "none"}, "run_times": {"this_property": ["Our DFT code, r²SCAN single point with Bader charges (6 atoms, 486 k-points): 17 s on 4 vCPUs (AMD EPYC)."]}}